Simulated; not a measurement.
{"formula": "KFe2S3", "space_group": "Cmcm", "property": "magnetocrystalline anisotropy and orbital moments", "method": {"name": "r²SCAN with spin–orbit coupling, by second variation with a local stand-in for r²SCAN's exchange–correlation kernel in the spins' response", "program": "dft", "known_error": "On insulators with first-row d³ or high-spin d⁵ ions in our tests, it missed the measured anisotropy by up to 0.35 meV per magnetic atom."}, "notes": ["Orbital moments are means over a site's atoms, within atomic spheres, in second variation, and positive where parallel to the atom's spin.", "The finest k-mesh has 240 points, with 292 empty bands and a smearing of 0.05 eV.", "The anisotropy is for 0 K, and includes the dipolar energy. We haven't tested the orbital moments against measurements.", "The remaining notes are on the crystal's structure and ground state.", "r²SCAN can choose the wrong magnetic order, or give one to a crystal that really has none."], "caution": "The crystal's structure or ground state is in some doubt; see the notes after the results.", "values": {"anisotropy_constant_MJ_per_m3": 0.1, "anisotropy_energy_meV_per_magnetic_atom": 0.044, "easy_axis": "[0.02 1 0]", "hard_axis": "[1 −0.01 0]", "direction_is_clear_of_the_known_error": false, "orbital_moments_μB": {"spins along [0.02 1 0]": {"Fe": 0.032}, "spins along c": {"Fe": 0.038}}}, "structure": {"cell": {"a": 9.016, "b": 11.21, "c": 5.464}, "sites": [["K", "4c", 0, 0.1709, 0.25], ["Fe", "8e", 0.352, 0, 0], ["S", "4c", 0, 0.6157, 0.25], ["S", "8g", 0.2199, 0.8877, 0.25]], "relaxed_in": "r²SCAN", "starting_structure": "a measured one from the Crystallography Open Database"}, "ground_state": {"method": "r²SCAN", "program": "dft", "energy_above_hull_meV_per_atom": 0, "magnetic_order": "antiferromagnetic"}, "notes_on_the_results": {"notes": ["In the calculated order, spins are parallel out to 2.67 Å, and opposed in all of the Fe–Fe pairs at 2.73 Å and in all at 3.82 Å. The real crystal's pattern can be another.", "Spin–orbit coupling is added to the collinear state by second variation. In r²SCAN the spin moments within atomic spheres are Fe ±3.07 μB. Without spin–orbit coupling, and on a rough k-mesh, the gap is about 1.4 eV.", "The easiest direction comes out as [0.02 1 0]. Spins along c cost 0.044 meV per magnetic atom more, and along [1 −0.01 0], the hardest, 0.050. The barrier between the first two is K = 0.103 MJ/m³. K is less than semilocal functionals usually miss by in an insulator, so which direction is easier isn't settled. The order has less symmetry than the crystal, and this is for the domain whose spins are reversed by the shortest step along [1 −1 0] and kept by that along [110].", "In meV per magnetic atom, the energy along c less that along [0.02 1 0] is made of −0.052 from spin–orbit coupling in second variation and +0.097 from the dipolar fields of every atom's moment, an anion's too (without a sample's shape). Half the change in each element's spin–orbit energy is K +0.000, Fe −0.061, S +0.011. That splits what two elements cause together equally between them, and would add up to the first part if second order were exact.", "The remaining notes are on the crystal's structure and ground state.", "Without a U, the gap in r²SCAN of a compound with moments on an open d shell can be several times too narrow."]}, "run_times": {"this_property": ["r²SCAN single point with force-theorem magnetic anisotropy, 2 runs (24 atoms, 30 k-points, spin-polarised): 59 s and 5.5 min (240-point k-mesh for the non-self-consistent bands) on 16 vCPUs (AMD EPYC).", "pymatgen, Ewald sums of magnetic dipoles: 1 s on 4 vCPUs (AMD EPYC).", "Together these used 1.7 vCPU-hours."]}}